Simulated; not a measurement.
{"formula": "C26H20B2F8N8Pd", "space_group": "P-1", "property": "Bader charges", "method": {"name": "r²SCAN+rVV10, with Bader's analysis of the density", "program": "our DFT code", "known_error": "In our tests on over 100 crystals, our DFT code's and VASP's mean charges of an element differed by 0.01 e in the median, and by about 0.3 e at most, in perchlorates, where our DFT code's match a calculation with all the electrons."}, "notes": ["Sites are numbered by element in the order of the structure's list, and are given only where an element's atoms differ by 0.05 e or more.", "A Bader charge is not an oxidation state: in a salt it's usually smaller, and in an alloy it also counts how the atoms share the space.", "Our own script averages the atoms' charges, and gives any maximum of the density on a bond between two like atoms of a non-metal or metalloid to those atoms.", "The remaining notes are on the crystal's structure and ground state.", "In a crystal of molecules, the gap in r²SCAN+rVV10 was typically 35 to 45% narrower than by G₀W₀ in our tests."], "values": {"mean_charges_e": {"Pd": 0.9, "B": 2.51, "C": 0.16, "N": -0.71, "H": 0.12, "F": -0.87}, "charges_of_unlike_sites_e": {"C1": 0.01, "C2": 0.52, "C3": -0.01, "C4": 0.47, "C5": 0.5, "C6": 0.02, "C7": 0.44, "C8": 0.27, "C9": -0.01, "C10": -0.02, "C11": -0.03, "C12": -0.03, "C13": -0.03, "N1": -1.26, "N2": -0.66, "N3": -0.03, "N4": -0.87, "H1": 0.12, "H2": 0.13, "H3": 0.16, "H4": 0.12, "H5": 0.2, "H6": 0.1, "H7": 0.11, "H8": 0.08, "H9": 0.1, "H10": 0.1}, "mean_basin_volumes_Å3": {"Pd": 18.9, "B": 1.0, "C": 10.5, "N": 11.2, "H": 5.7, "F": 15.6}}, "structure": {"cell": {"a": 7.621, "b": 9.403, "c": 9.839, "alpha": 88.3, "beta": 68.05, "gamma": 74.8}, "sites": [["Pd", "1a", 0, 0, 0], ["B", "2i", 0.322, 0.7385, 0.2109], ["C", "2i", 0.0295, 0.6836, 0.689], ["C", "2i", 0.0351, 0.8043, 0.7635], ["C", "2i", 0.0622, 0.4183, 0.2303], ["C", "2i", 0.1189, 0.9211, 0.6947], ["C", "2i", 0.132, 0.2744, 0.0102], ["C", "2i", 0.1466, 0.3953, 0.0783], ["C", "2i", 0.2035, 0.9582, 0.5537], ["C", "2i", 0.335, 0.1741, 0.458], ["C", "2i", 0.3415, 0.3131, 0.4972], ["C", "2i", 0.4125, 0.1184, 0.3121], ["C", "2i", 0.4254, 0.3979, 0.3864], ["C", "2i", 0.497, 0.2047, 0.203], ["C", "2i", 0.5029, 0.3445, 0.2396], ["N", "2i", 0.0412, 0.1772, 0.0874], ["N", "2i", 0.1168, 0.0286, 0.7854], ["N", "2i", 0.1939, 0.1281, 0.7113], ["N", "2i", 0.2472, 0.086, 0.5698], ["H", "2i", 0.0724, 0.5129, 0.2843], ["H", "2i", 0.0932, 0.673, 0.5699], ["H", "2i", 0.1945, 0.2542, 0.892], ["H", "2i", 0.2258, 0.4689, 0.0121], ["H", "2i", 0.2311, 0.9053, 0.4494], ["H", "2i", 0.2843, 0.3526, 0.6116], ["H", "2i", 0.408, 0.0103, 0.2815], ["H", "2i", 0.4289, 0.5076, 0.4136], ["H", "2i", 0.4361, 0.5874, 0.8461], ["H", "2i", 0.4434, 0.8371, 0.9113], ["F", "2i", 0.1616, 0.7384, 0.3436], ["F", "2i", 0.3224, 0.6466, 0.1028], ["F", "2i", 0.302, 0.8839, 0.1677], ["F", "2i", 0.4961, 0.6908, 0.2371]], "relaxed_in": "r²SCAN+rVV10", "starting_structure": "a measured one from the Crystallography Open Database"}, "ground_state": {"method": "r²SCAN+rVV10", "program": "our DFT code", "energy_above_hull_meV_per_atom": 237, "magnetic_order": "none"}, "run_times": {"this_property": ["Our DFT code, r²SCAN+rVV10 single point with Bader charges (65 atoms, 75 k-points): 40 s on 16 vCPUs (AMD EPYC)."]}}